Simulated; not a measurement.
{"formula": "SnGeSiO6", "space_group": "P312", "property": "infrared spectrum", "method": {"name": "r²SCAN, from the harmonic vibrations at Γ and the Born charges", "program": "dft", "known_error": "In our tests of r²SCAN on 200 measured infrared and Raman lines of 41 crystals, half of the frequencies were within 1.6% and nine in ten within 7%, soft ones worst, but no intensity was compared with a measurement."}, "notes": ["By symmetry, the optical modes are 3A1, seen in Raman spectra alone; 5A2, seen in infrared spectra alone; and 8E, seen in both Raman and infrared spectra.", "Only a few kinds of bond are examined in naming a mode's motion, so it may also stretch others.", "The lines are at their harmonic, transverse frequencies. Stability away from Γ wasn't calculated. Intensities are areas, averaged over directions and for a mole of the formula as it's written. A relative one has the largest as 100, and is null where symmetry forbids the line. Brackets give the direction of the field that is absorbed. Only the main shares of the kinetic energy are given.", "The values leave out spin–orbit coupling.", "The remaining notes are on the crystal's structure and ground state.", "The gap in r²SCAN is typically 20 to 30% too narrow, by our tests."], "structure": {"cell": {"a": 4.762, "c": 4.398}, "sites": [["Sn", "1a", 0, 0, 0], ["Ge", "1d", "1/3", "2/3", 0.5], ["Si", "1f", "2/3", "1/3", 0.5], ["O", "6l", 0.3647, 0.0139, 0.7259]], "relaxed_in": "r²SCAN", "starting_structure": "a calculated one from the Alexandria database"}, "values": {"infrared_active_lines": 13, "strongest_line_cm-1": 600, "its_intensity_km_per_mol": 3329, "total_intensity_km_per_mol": 7800, "highest_polar_longitudinal_frequency_cm-1": 852, "lines": [{"frequency_cm-1": 217, "symmetry": "A2 (∥ c)", "relative_intensity": 13, "raman_active": false, "kinetic_energy": "O 52%, Sn 44%"}, {"frequency_cm-1": 235, "symmetry": "A2 (∥ c)", "relative_intensity": 0, "raman_active": false, "kinetic_energy": "Ge 62%, Si 24%"}, {"frequency_cm-1": 249, "symmetry": "E (⊥ c)", "relative_intensity": 8, "raman_active": true, "kinetic_energy": "Sn 61%, Ge 21%"}, {"frequency_cm-1": 341, "symmetry": "E (⊥ c)", "relative_intensity": 13, "raman_active": true, "kinetic_energy": "O 83%, Ge 15%"}, {"frequency_cm-1": 402, "symmetry": "E (⊥ c)", "relative_intensity": 31, "raman_active": true, "kinetic_energy": "O 79%, Ge 21%"}, {"frequency_cm-1": 461, "symmetry": "A2 (∥ c)", "relative_intensity": 0, "raman_active": false, "kinetic_energy": "O 65%, Si 22%"}, {"frequency_cm-1": 501, "symmetry": "E (⊥ c)", "relative_intensity": 3, "raman_active": true, "kinetic_energy": "O 50%, Si 32%, Ge 18%"}, {"frequency_cm-1": 508, "symmetry": "A1", "relative_intensity": null, "raman_active": true, "kinetic_energy": "O 100%"}, {"frequency_cm-1": 536, "symmetry": "E (⊥ c)", "relative_intensity": 6, "raman_active": true, "kinetic_energy": "O 99%"}, {"frequency_cm-1": 600, "symmetry": "E (⊥ c)", "relative_intensity": 100, "raman_active": true, "kinetic_energy": "Si 52%, O 48%", "motion": "stretches Si–O"}, {"frequency_cm-1": 625, "symmetry": "A2 (∥ c)", "relative_intensity": 23, "raman_active": false, "kinetic_energy": "O 79%", "motion": "stretches Ge–O"}, {"frequency_cm-1": 640, "symmetry": "A2 (∥ c)", "relative_intensity": 32, "raman_active": false, "kinetic_energy": "O 66%, Si 32%", "motion": "stretches Si–O"}, {"frequency_cm-1": 642, "symmetry": "E (⊥ c)", "relative_intensity": 3, "raman_active": true, "kinetic_energy": "O 98%"}, {"frequency_cm-1": 716, "symmetry": "A1", "relative_intensity": null, "raman_active": true, "kinetic_energy": "O 100%", "motion": "stretches Ge–O"}, {"frequency_cm-1": 756, "symmetry": "E (⊥ c)", "relative_intensity": 0, "raman_active": true, "kinetic_energy": "O 99%"}, {"frequency_cm-1": 785, "symmetry": "A1", "relative_intensity": null, "raman_active": true, "kinetic_energy": "O 100%"}]}, "ground_state": {"method": "r²SCAN", "program": "dft", "energy_above_hull_meV_per_atom": 63, "magnetic_order": "none"}, "notes_on_the_results": {"notes": ["The Born charges, as means over directions and each element's atoms, are 4.55 for Sn, 4.00 for Ge, 3.90 for Si and −2.07 for O. A line's dipole needn't follow from the mean Born charges, since their principal values run from −2.68 to −1.36 for O."]}, "run_times": {"this_property": ["r²SCAN DFPT Γ-point phonons, permittivity and Born charges with their ground state (9 atoms, 150 k-points, further k-points of its own for the field's response): 43 s on 16 vCPUs (Intel Xeon)."]}}